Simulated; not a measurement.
{"formula": "BaP2", "space_group": "P2_1/c", "property": "band gap", "method": {"name": "HSE06, without phonons or spin–orbit coupling, but for the values that name the coupling", "program": "dft", "known_error": "In our tests on 150 semiconductors to which it gave 1 to 4 eV, HSE06 missed the measured gap by 0.3 eV on average, and was up to about 1 eV too narrow in ionic ones."}, "values": {"band_gap_eV": 1.12, "gap_type": "direct", "valence_top_at": "Γ", "conduction_bottom_at": "Γ", "least_direct_gap_eV": 1.12, "band_gap_with_spin_orbit_eV": 1.12}, "structure": {"cell": {"a": 6.373, "b": 12.168, "c": 7.71, "beta": 126.72}, "sites": [["Ba", "2a", 0, 0, 0], ["Ba", "4e", 0.273, 0.161, 0.6663], ["P", "4e", 0.1765, 0.7054, 0.3478], ["P", "4e", 0.3196, 0.6261, 0.9685], ["P", "4e", 0.432, 0.6077, 0.3047]], "relaxed_in": "r²SCAN+rVV10", "starting_structure": "a calculated one from the Materials Project"}, "ground_state": {"method": "r²SCAN+rVV10", "program": "dft", "energy_above_hull_meV_per_atom": 0, "band_gap_eV": 0.72, "magnetic_order": "none"}, "notes_on_the_results": {"notes": ["Spin–orbit coupling doesn't change the gap in r²SCAN on this structure, and so is taken not to change HSE06's."]}, "run_times": {"this_property": ["HSE06 single point with band energies (18 atoms, 40 k-points, bands at 2 k-points): 2.8 min on 32 vCPUs (AMD EPYC).", "r²SCAN single point (18 atoms, 18 k-points): 5 s on 4 vCPUs (AMD EPYC).", "r²SCAN single point (18 atoms, 84 k-points): 13 s on 16 vCPUs (AMD EPYC).", "r²SCAN single point with band energies (18 atoms, 48 k-points, bands at 122 k-points): 11 s on 16 vCPUs (AMD EPYC).", "r²SCAN single point with band energies (18 atoms, 48 k-points, bands at 5 k-points): 23 s on 4 vCPUs (Intel Xeon).", "r²SCAN+SOC single point with band energies (18 atoms, 40 k-points, with a search for the band edges): 14 min on 16 vCPUs (AMD EPYC).", "Together these used 5.4 vCPU-hours.", "Of these, the runs added for a study of the band edges with spin–orbit coupling used 3.9 vCPU-hours."]}}